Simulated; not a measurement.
{"step": "CCC* → C2* + C*", "face": "η₂-CuAl(001)", "about": "Part of a network of reactions for the thermal atomic layer deposition of CuAl on itself. The slab was cut from the crystal at rev-vdW-DF2's lattice (a = 12.064, b = 4.085, c = 6.914 Å), and is 11.3 Å thick, with its lowest 70% of atoms held and Al and Cu outermost. That cell is monoclinic, with β = 124.9°. In rev-vdW-DF2 it had the lowest surface energy of 43 endings of 6 low-index faces that aren't polar, each in its smallest cell, at chemical potentials midway between those of the film's equilibria with its two neighbouring solids. In rev-vdW-DF2's tests of this slab with Cl, CO and an adatom, a finer k-mesh than the energies' moved an energy of adsorption by up to 0.02 eV (1.6%), a wider cell (where the site was the same) by 0.01 eV (1.1%), and more held layers by 0.05 eV (3.6%), where the percentages are of those energies' mean size. The film is taken to be this form of the crystal, though it may grow in another, or be amorphous.", "method": "Plane-wave PAW DFT in our DFT code. rev-vdW-DF2 made the structures and vibrations, from starts that learned potentials proposed, and r²SCAN+rVV10, optB88-vdW and RPBE are single points on those structures. optB88-vdW is close kin to rev-vdW-DF2, so their agreement shows little, and RPBE has no dispersion, so it binds large fragments too weakly. A star marks what is adsorbed. Each fragment is alone in its cell on a clean face, where a film that grows is crowded and rough. Energies are electronic, with no zero-point energy unless they say so. The slab is Al60Cu55, with its lowest 80 atoms held, in a cell of 1.23 nm² by 25 Å, with a dipole correction. Its k-mesh is 2×2 shifted for structures and 3×3 shifted for energies, which are extrapolated from a Gaussian smearing of 0.2 eV. Each energy had a search for lower electronic states. rev-vdW-DF2's also tested for a magnet, and the other methods have spin only where it found one. Wavenumbers are with the slab held still, so by the reduced mass the stretch of a bond to one of its atoms is too low, by up to about half where that atom is much the lighter. Reactants and products are each at their lowest found, and apart, from runs that aren't among those timed here. Atoms count as bonded within 1.22 times the sum of their covalent radii plus 0.1 Å, and hollows of different stacking aren't told apart.", "search": "The learned potential PET-MAD began 18 scans and 40 guesses with the bonds half made, and refined the lowest, which it also tried at 24 other places. Another learned potential climbed from 32 copies of the lowest tops. DFT tried 3 of the lowest paths, and a lower one may exist. Moves between sites and conformers are taken to be faster than the step. One calculator jumped between all these structures, which is the likely cause of any warning on its trajectory's energy.", "known_errors": ["Against 15 barriers of small molecules on Ru, Rh, Ir and NiAl, derived from measurements (three are those of functionals that match molecular beams, one of them RPBE), the mean absolute error was 0.41 eV (46% of the mean size) in rev-vdW-DF2, 0.50 (55%) in r²SCAN+rVV10, 0.35 (39%) in optB88-vdW and 0.16 (18%) in RPBE. On average rev-vdW-DF2 put the 7 from the gas 0.56 eV (77%) too low, the 5 splittings on the surface 0.29 eV (31%) too low and the 3 recombinations 0.28 eV (22%) too high. In rev-vdW-DF2, 29 differences between them of over 0.2 eV (0.87 on average) were 58% off, and 86% had the right sign. So rev-vdW-DF2 missed our pass mark (0.2 eV and 25%, with differences under 50% off and 85% right in sign). RPBE met it. Trends between faces are barely tested. No measured case had a halogen, a precursor or a large ligand, or was on Mo or a silicide.", "No measured case had B, Si, P, a bare cluster or a C–C scission, and the error in an energy of formation grows with each atom.", "A random 162 steps were searched again on PET-MAD alone, about three times as hard and from another seed. In rev-vdW-DF2 its top was over 0.1 eV lower (about 14% of a typical barrier) in 24, and that much higher in 11. Only 10 of the lower ones were converged saddles that lead to the products, and those were at most 0.5 eV lower.", "As a test of the program alone, VASP made r²SCAN+rVV10 single points on the same structures for 1099 steps of smaller fragments without spin. Its barriers differed from our DFT code's by a mean 0.004 eV (0.6% of their mean size), and by at most 0.03."], "outcome": "The top is a saddle that was converged on DFT's forces, with a negative curvature along its mode. DFT relaxations from its two sides gave the structures before and after it. Those could stop at 0.05 eV/Å, so either may be a shelf and no true minimum.", "top_above_the_reactants_eV": {"rev-vdW-DF2": 1.07, "r²SCAN+rVV10": 1.12, "optB88-vdW": 1.1, "RPBE": 1.09, "range": "0.05 eV, 5% of their mean size (0.05 eV without RPBE)"}, "reaction_energy_eV": {"rev-vdW-DF2": -0.05, "r²SCAN+rVV10": -0.11, "optB88-vdW": -0.13, "RPBE": -0.12, "range": "0.08 eV, 78% of their mean size (0.08 eV without RPBE)", "signs": "agree"}, "rates": {"about": "By transition-state theory, at kT/h over the highest in free energy of the top and the two sides, with no tunnelling, diffusion or count of equivalent paths. Where two fragments meet, a constant is per site, and is to be multiplied by both coverages. The adsorbate's atoms vibrate harmonically on a rigid slab, with imaginary modes and those under 50 cm⁻¹ raised to that, which understates the entropy of what is loosely bound.", "°C": [200, 300, 400], "forward": {"rev-vdW-DF2_zero_point_change_to_the_top_eV": -0.07, "rev-vdW-DF2_prefactor_over_the_top_at_300_°C_per_s": "7.9e+12", "log10_rate_constant_per_s": {"rev-vdW-DF2": [2.2, 4.1, 5.5], "r²SCAN+rVV10": [1.6, 3.6, 5.1], "optB88-vdW": [1.9, 3.9, 5.3], "RPBE": [2.0, 3.9, 5.3], "range": [0.6, 0.5, 0.4], "range_without_RPBE": [0.6, 0.5, 0.4]}}, "backward": {"rev-vdW-DF2_zero_point_change_to_the_top_eV": -0.04, "rev-vdW-DF2_prefactor_over_the_top_at_300_°C_per_s": "5.0e+12", "log10_rate_constant_per_s": {"rev-vdW-DF2": [1.2, 3.2, 4.6], "r²SCAN+rVV10": [0.0, 2.3, 3.8], "optB88-vdW": [0.0, 2.3, 3.8], "RPBE": [0.2, 2.4, 3.9], "range": [1.2, 0.9, 0.8], "range_without_RPBE": [1.2, 0.9, 0.8]}}}, "in_rev-vdW-DF2": {"apart": {"CCC*": "C to 2 Al and 1 Cu; C to 1 Al and 1 Cu; C to 2 Al", "C*": "C to 3 Al and 2 Cu", "C2*": "C to 1 Al and 1 Cu (×2)"}, "along_the_path": {"before": {"eV_against_the_top_on_the_structures_mesh": -0.74, "parting_C1–C2_Å": 1.45, "bonded": "C to 2 Al and 1 Cu; C to 2 Al; C to 2 Al and 2 Cu"}, "top": {"eV_against_the_top_on_the_structures_mesh": 0.0, "parting_C1–C2_Å": 1.97, "bonded": "C to 3 Al and 2 Cu; C to 2 Al; C to 2 Al and 2 Cu"}, "after": {"eV_against_the_top_on_the_structures_mesh": -1.02, "parting_C1–C2_Å": 3.23, "bonded": "C to 3 Al and 2 Cu; C to 2 Al; C to 2 Al and 2 Cu"}}, "at_the_top": {"bonds_to_the_slab_Å": {"C1–Al(s)": [2.06, 2.06, 2.4], "C1–Cu(s)": [2.09, 2.13], "C2–Al(s)": [1.93, 2.32], "C3–Cu(s)": [1.98, 2.29], "C3–Al(s)": [2.13, 2.22]}, "own_bonds_Å": {"C2–C3": 1.34}, "bader_charge_e": -3.53, "bader_charges_e": {"C1": -1.65, "C2": -0.73, "C3": -1.14}, "work_function_eV": {"clean": 4.09, "with_it": 4.32}, "d_band_centre_of_the_bonded_atoms_when_clean_eV": -3.64, "largest_move_of_a_slab_atom_Å": 0.5, "wavenumbers_cm-1": "325i 281 303 332 354 403 462 564 1393", "structure_Å": "C1 0.00 0.00 0.63; C2 1.13 -1.58 1.00; C3 0.73 -2.85 0.90; Cu(s) 0.05 -0.04 -1.47; Al(s) -1.39 1.46 0.20; Al(s) 2.31 -0.37 0.08; Cu(s) 1.10 1.73 0.05; Al(s) -1.08 -1.73 0.30; Cu(s) 0.99 -2.50 -1.35; Cu(s) -0.30 -4.28 0.00; Al(s) 2.28 -4.14 0.19"}}, "run_times": ["a search for a fragment's poses with the learned potential PET-MAD (118 atoms): 489 s on 16 vCPUs (Intel Xeon).", "a search for a step's saddles with the learned potential PET-MAD (118 atoms): 791 s on 16 vCPUs (Intel Xeon).", "rev-vdW-DF2 search for a saddle and its ends in our DFT code, with the learned potential PET-MAD choosing the steps (118 atoms): 903 s on 16 vCPUs (Intel Xeon).", "rev-vdW-DF2 relaxation of a slab in our DFT code (115 atoms): 109 s on 16 vCPUs (Intel Xeon).", "rev-vdW-DF2 single point on a slab in our DFT code, with a search for lower electronic states, 3 runs (115 to 118 atoms): 31 to 521 s each on 16 vCPUs (AMD EPYC).", "r²SCAN+rVV10 single point on a slab in our DFT code, with a search for lower electronic states, 2 runs (115 to 118 atoms): 235 to 564 s each on 16 vCPUs (Intel Xeon).", "optB88-vdW single point on a slab in our DFT code, with a search for lower electronic states, 2 runs (115 to 118 atoms): 45 to 111 s each on 16 vCPUs (AMD EPYC).", "RPBE single point on a slab in our DFT code, with a search for lower electronic states, 2 runs (115 to 118 atoms): 57 to 65 s each on 16 vCPUs (AMD EPYC).", "searches for saddles and their ends with a learned potential, and not DFT (118 atoms): 6 s on one shared H100.", "rev-vdW-DF2 force constants of an adsorbate by finite differences in our DFT code (118 atoms): 589 s on 16 vCPUs (Intel Xeon)."]}